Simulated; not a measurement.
{"material": "an amorphous solid of 50.0% Na₂O, 50.0% B₂O₃ by moles", "nominal_atomic_percent": {"B": 25.0, "Na": 25.0, "O": 50.0}, "how_its_cells_were_made": "The learned potential PET-MAD-S 1.6 cooled 6 melts of about 100 atoms (starting temperature 1600 to 2100 K) at 44 to 58 K/ps, with its pressure corrected to DFT's, to 45% of their starting temperature, and then to 300 K in a few ps. VASP, in r²SCAN+rVV10 without spin, then relaxed each glass's atoms and volume at 0 K. Springs kept the hot anions from pairing. So fast a quench leaves more disorder than a real glass has, and the composition may really crystallise or unmix.", "caution": "Some of these results are doubtful; see the notes after them.", "cell": "Number 3 of 6. One cell's values scatter about the glass's.", "atoms_in_the_cell": {"B": 25, "Na": 25, "O": 50}, "structure": {"method": "A learned potential's quench, last relaxed in r²SCAN+rVV10 by our DFT code.", "cubic_cell_side_angstrom": 10.694, "positions_angstrom": {"B": [[9.3, 4.15, 2.58], [0.67, 4.79, 4.03], [1.72, 7.15, 7.35], [6.8, 10.36, 5.49], [0.29, 8.13, 4.03], [4.49, 4.37, 5.63], [4.21, 3.98, 8.01], [7.56, 0.73, 3.39], [5.67, 1.55, 1.99], [7.4, 8.3, 7.12], [7.01, 10.43, 1.25], [9.23, 0.44, 1.76], [4.45, 6.57, 1.74], [5.53, 6.42, 4.57], [2.06, 5.72, 2.06], [7.83, 4.97, 4.56], [8.73, 7.6, 1.09], [3.29, 1.24, 1.81], [2.98, 0.48, 7.64], [6.37, 3.93, 9.34], [1.46, 0.64, 6.51], [10.42, 2.58, 8.76], [6.38, 8.11, 1.24], [10.52, 9.28, 1.11], [8.45, 0.31, 8.48]], "Na": [[4.34, 1.78, 10.02], [7.8, 8.14, 3.93], [8.0, 3.16, 7.39], [4.55, 8.74, 6.49], [10.56, 5.3, 10.58], [5.43, 1.61, 6.96], [5.8, 9.9, 9.2], [4.15, 1.39, 4.48], [0.73, 2.9, 1.23], [10.03, 2.68, 5.26], [1.07, 0.32, 10.11], [5.6, 3.89, 3.21], [10.2, 8.14, 9.1], [7.26, 5.05, 0.95], [2.85, 7.02, 4.49], [3.76, 4.04, 0.41], [8.09, 2.44, 10.68], [2.58, 8.92, 1.55], [4.93, 9.57, 3.39], [9.74, 9.6, 6.23], [6.83, 5.68, 7.06], [1.66, 4.23, 7.31], [1.04, 0.22, 3.52], [7.46, 6.91, 9.29], [9.9, 6.03, 6.35]], "O": [[2.83, 1.02, 6.31], [7.45, 1.11, 8.42], [6.58, 1.8, 2.98], [8.95, 1.05, 2.94], [1.31, 8.65, 3.52], [3.09, 6.72, 2.04], [7.52, 4.63, 9.15], [0.46, 0.63, 5.67], [1.6, 0.19, 7.87], [5.1, 5.45, 1.67], [9.42, 10.23, 8.5], [4.05, 0.29, 8.35], [9.08, 6.93, 0.02], [9.48, 8.56, 1.75], [8.5, 7.54, 7.33], [5.21, 7.69, 4.43], [0.82, 4.68, 5.33], [5.96, 3.36, 10.47], [8.16, 4.67, 3.24], [10.51, 10.66, 1.53], [6.86, 6.0, 4.68], [5.61, 3.79, 8.1], [0.72, 8.86, 0.26], [7.42, 7.33, 1.68], [8.29, 0.29, 0.78], [5.89, 0.66, 0.97], [10.44, 2.21, 9.96], [2.49, 7.83, 6.63], [6.7, 9.2, 0.48], [3.87, 4.7, 6.84], [2.52, 1.54, 0.77], [6.25, 8.15, 7.82], [4.53, 5.45, 4.72], [3.31, 3.56, 8.86], [7.52, 9.31, 6.09], [3.19, 0.22, 2.7], [8.35, 4.42, 5.65], [4.43, 2.17, 2.07], [5.0, 3.2, 5.34], [7.65, 0.55, 4.82], [9.25, 3.91, 1.29], [1.4, 5.73, 3.3], [9.98, 7.71, 4.67], [10.48, 3.93, 3.32], [10.33, 3.02, 7.58], [5.05, 7.85, 1.47], [5.48, 10.52, 5.51], [1.78, 4.93, 1.05], [0.89, 6.49, 8.04], [7.09, 10.18, 2.7]]}}, "density": {"method": "The volume that VASP's r²SCAN+rVV10 gave after the learned potential's quench.", "known_error": "It was 4% from the measured density (root mean square) in 45 oxide glasses and dense films.", "g_per_cm3": 2.23}, "thermal_conductivity": {"method": "Calculated by the harmonic theory of Allen and Feldman, in r²SCAN+rVV10 without spin, by our plane-wave PAW DFT code. That relaxed the cell's atoms again at its volume, to 0.003 eV/Å, and found its force constants by perturbation theory, at 500 eV and Γ. They were interpolated to 4×4×4 wavevectors, with the long-ranged forces of the Born charges. A mode's diffusivity sums its couplings to the others by the heat flux, and we gave that sum's delta function a Gaussian's standard deviation of 1 meV, which is four spacings of the lower half of the modes. The modes have Bose–Einstein statistics, and the structure is frozen at every temperature. Anharmonicity, the long free paths of sound waves, any electrons' heat and a film's interfaces are left out.", "known_error": "It usually reads low, and it failed its check on films. For about 55 bulk oxide glasses at room temperature, it gave a median 0.8 of the measured value, and 0.65 to 1.1 for eight in ten. About a quarter of those were measured as diffusivities, which we multiplied by our own heat capacities. For 19 oxide and nitride films the median was 0.8 too, but that range was 0.5 to 1.6, and it predicted the changes between one laboratory's films no better than assuming none. In–Zn and In–Ga–Zn oxides read 0.45 to 0.75, and no oxide of Hf or Zr could be checked. Other temperatures are nearly unchecked, and the cold values can be much lower still, as Si₃N₄'s was at 100 K.", "at_300_k_w_per_m_k": 0.614, "along_x_y_and_z_at_300_k_w_per_m_k": [0.672, 0.558, 0.612], "by_temperature_w_per_m_k": {"100 K": 0.415, "150 K": 0.51, "200 K": 0.56, "250 K": 0.591, "300 K": 0.614, "400 K": 0.648, "500 K": 0.671, "600 K": 0.689}}, "dielectric_response": {"method": "Perturbation theory in r²SCAN+rVV10 by our DFT code, on a shifted 2×2×2 mesh, with the ions' part from the harmonic modes at Γ. One soft mode can dominate that part in a cell.", "known_error": "These weren't themselves checked against measurements. In 356 oxide cells both constants were a median 2% above those of a method in VASP, whose static constant erred by about 25% against measured oxides. That one was 1.6 to 1.8 times too high for five of nine films with much La or Zr, and only 0.4 to 0.6 of the four highest measured constants, those of Nb₂O₅, SrTa₂O₆, LaLuO₃ and a bismuth borate.", "electronic_dielectric_constant": 2.21, "static_dielectric_constant": 5.86, "mean_born_charges_e": {"B": 1.84, "Na": 1.05, "O": -1.45}}, "notes_on_the_results": {"caution": ["In this cell, as last relaxed in r²SCAN+rVV10 by our DFT code, boron has only two neighbours within 2 Å at 4 of 25 sites. The learned potential's fast quench often leaves such atoms, which a real glass needn't have. In r²SCAN+rVV10, cells with them typically have a harmonic mode at 1,800 to 2,100 cm⁻¹, which cells without them lack."]}, "run_times": ["r²SCAN+rVV10 relaxation, perturbation theory with a field and Allen–Feldman sums in our DFT code (100 atoms): 406 s on 16 vCPUs (AMD EPYC)."]}